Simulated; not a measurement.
{"material": "amorphous SiO₂/largely crystalline HfO₂ with an oxide layer of Li, at 3.6×10¹⁴ cations/cm²", "family": "thinner and thicker dipole layers between amorphous silica and largely crystalline hafnia", "design": {"dopant": "Li", "codopant": null, "share": 50, "cations": 4}, "added_cations_1e14_per_cm2": {"Li": 3.63}, "method": "Learned potentials made this structure. NEP89 quenched the two films, and PET-MAD relaxed them, and then, with every mass set to 25 u, melted the middle of the stack at 5000 K, held it at 3200 K for 4.5 ps, cooled it to 1400 K in 9 ps and then to 100 K, and relaxed it. r²SCAN at 500 eV (PAW, Γ point, dipole correction) then relaxed it for up to 12 steps, towards 0.12 eV/Å. Atoms tagged 0 stayed where the potentials put them, and those tagged 2 moved as one body. The undoped stacks' and crystalline oxides' values were calculated beforehand in the DFT code, with the same PAW files. A threshold shift is the vacuum step of a blank, which is the same stack with a layer of HfO₂, less this stack's. The blank's layer has as many cations as this one. What HSE06 adds to the blank is taken from a blank with eight. No cell was tested for whether bonds still join the silica to the hafnia.", "check_against_measurements": "At this dose the method failed its check. With La, Al and Y, mean shifts from the blank were 0.165 V off, where predicting no shift gives 0.166, though the three came out in the measured order. From the stack with no layer, which wasn't the check's zero, they were 0.05 V off. The measured values were interpolated or scaled from other doses, and the other elements and quantities are unchecked at this one. No measured shift was compared for Li.", "limits": "There is no silicon channel, gate metal or fixed charge, and the layer was put at the interface by hand. The potentials have no explicit long-range electrostatics. PET-MAD's energies favour large dipoles more than r²SCAN's do, so it probably exaggerates differences between layers. The slab's free faces can set its gap. The melt's height is fixed by an assumed volume for each oxide, which the added thickness mostly repeats.", "note": "This is one small glass. Its step scatters from glass to glass by 0.6 to 1.2 V, depending on the layer, so only the mean of many is a prediction. A state's shares are as the DFT code divides it among the atoms, and another division would give other shares.", "zero_of_the_shifts": "The blank only adds HfO₂ to HfO₂, which should shift nothing, yet its vacuum step lies 0.21 ± 0.05 V from that of the stack with no layer, for an unknown cause. So the zero of these shifts is unsure by about that much, and those from the blank were mostly more negative than the measured ones.", "threshold_shift_of_all_cells_V": {"mean": -0.721, "standard_error": 0.085, "cells": 127, "mean_from_the_stack_with_no_layer": -0.509}, "r2SCAN": {"vacuum_step_hafnia_less_silica_eV": -0.844, "slab_gap_eV": 4.187, "highest_filled_state_shares": {"O": 0.96, "Si": 0.0, "Hf": 0.04, "Li": 0.0}, "lowest_empty_state_shares": {"O": 0.39, "Si": 0.0, "Hf": 0.61, "Li": 0.0}, "threshold_shift_V": 0.037, "largest_force_left_eV_per_angstrom": 0.076, "dopants": {"Li": {"effective_coordination_number": 3.15, "oxygen_bond_angstrom": 1.997, "share_of_its_oxygens_on_Si": 0.69, "share_of_its_oxygens_on_Hf": 0.69}}, "Si_O_Si_bridges": 42, "oxygens_on_one_Si": 13, "O_O_bonds": 0}, "HSE06_on_that_structure": {"vacuum_step_hafnia_less_silica_eV": -0.923, "slab_gap_eV": 5.251}, "structure_from_the_learned_potentials": {"cell_angstrom": [10.5, 10.5, 27.0], "elements": "O Si Si O O Si Si O O Si O O Si O O O O O Si O O O O O O O O O Si O O Si O O O Si Si O O O Si O O O Si O O Si O O Si Si Si O Si O O O O Si O O Si Si Si O Si Si O O O O Hf Hf O Hf Hf O O O Hf Hf O O O O O O O O O O Hf O O O Hf Hf Hf O O O O O O Hf O Hf O O O O O O O O O Hf Hf Hf O O O Hf O O O Hf O O Hf Hf Hf O O Hf O O Hf O O Hf O Hf Li O Li Li O Li", "tags": "100010111110100100110000101010101110111100001000010111000110101000100110121112112212122212122221121221112221121211222221211111121211212222111122111111", "positions_angstrom": [[10.241, 0.131, 9.839], [2.773, 7.508, 6.086], [5.548, 6.995, 6.89], [3.584, 1.217, 7.831], [2.83, 1.004, 10.274], [3.217, 6.475, 8.596], [9.679, 5.864, 10.535], [3.37, 8.297, 10.199], [4.989, 10.16, 9.578], [4.642, 9.078, 10.747], [7.679, 2.672, 9.104], [2.497, 7.604, 7.685], [5.666, 7.787, 15.374], [8.548, 8.969, 5.928], [0.393, 4.509, 6.664], [4.782, 3.959, 12.996], [6.854, 7.806, 7.402], [10.115, 5.268, 9.027], [4.148, 1.028, 9.318], [5.95, 8.097, 11.011], [9.142, 8.653, 8.498], [6.147, 5.694, 6.128], [2.276, 0.732, 5.698], [8.913, 0.657, 7.465], [3.22, 1.646, 12.879], [10.33, 0.14, 5.32], [1.23, 0.101, 12.086], [8.212, 4.478, 7.371], [10.408, 0.644, 11.338], [4.796, 1.503, 5.548], [9.342, 4.599, 11.539], [2.027, 4.667, 6.618], [2.797, 6.139, 10.162], [2.095, 7.9, 12.377], [5.085, 2.23, 9.836], [0.05, 9.358, 8.918], [6.19, 3.332, 9.393], [6.371, 9.272, 15.089], [6.617, 0.009, 12.607], [10.209, 3.229, 13.66], [6.69, 4.342, 6.829], [7.545, 0.778, 5.204], [4.416, 7.71, 5.933], [2.776, 3.269, 6.208], [7.54, 0.81, 11.554], [5.593, 3.934, 7.971], [2.401, 5.958, 5.65], [9.656, 5.201, 7.48], [9.346, 6.672, 6.869], [10.273, 2.223, 11.164], [8.824, 0.057, 5.933], [2.794, 0.545, 11.834], [1.881, 7.487, 10.82], [0.949, 8.4, 9.816], [1.202, 10.078, 6.026], [2.55, 5.073, 8.106], [4.798, 6.534, 8.25], [0.542, 6.435, 11.122], [6.222, 4.482, 10.485], [6.364, 1.635, 5.961], [7.372, 2.362, 11.828], [6.475, 1.238, 7.544], [10.46, 3.527, 12.102], [3.366, 1.736, 6.315], [7.773, 1.135, 8.527], [0.888, 9.844, 7.616], [7.286, 7.323, 11.68], [8.456, 7.984, 7.194], [6.737, 3.186, 5.716], [8.347, 6.803, 10.518], [7.603, 0.338, 9.968], [1.851, 8.677, 5.432], [3.999, 2.728, 16.527], [4.601, 2.186, 21.37], [7.96, 1.03, 15.092], [2.896, 3.655, 13.376], [1.497, 7.907, 17.747], [2.85, 1.038, 21.794], [3.999, 9.915, 12.038], [7.38, 3.803, 14.451], [2.848, 10.104, 20.267], [6.353, 10.102, 20.265], [4.784, 7.923, 16.744], [4.601, 3.439, 19.788], [1.514, 3.89, 11.844], [6.353, 8.73, 21.735], [9.851, 8.728, 21.746], [8.112, 8.691, 19.783], [6.405, 5.351, 18.206], [2.848, 6.29, 21.795], [6.847, 9.995, 17.872], [4.601, 0.715, 19.979], [9.848, 4.849, 20.271], [8.1, 5.967, 19.975], [6.352, 1.037, 21.793], [2.718, 6.371, 18.161], [2.652, 7.315, 14.142], [4.6, 7.437, 21.367], [6.893, 4.581, 16.335], [1.092, 8.691, 19.783], [8.103, 3.441, 19.786], [10.047, 7.438, 17.65], [8.793, 4.087, 16.613], [2.21, 9.84, 17.856], [1.1, 0.718, 19.978], [2.847, 4.85, 20.273], [4.599, 5.964, 19.98], [1.149, 1.03, 17.753], [4.593, 4.741, 16.46], [6.352, 3.479, 21.741], [0.078, 1.706, 16.281], [8.103, 0.718, 19.975], [4.614, 7.553, 14.18], [1.522, 7.825, 15.732], [1.099, 3.44, 19.791], [2.846, 8.73, 21.735], [6.35, 6.289, 21.794], [8.103, 2.185, 21.368], [6.35, 4.851, 20.27], [6.648, 4.092, 12.565], [4.602, 8.689, 19.783], [4.608, 0.962, 15.647], [9.051, 0.258, 12.222], [8.034, 9.682, 13.967], [2.357, 5.48, 14.003], [2.677, 3.009, 15.186], [6.195, 2.635, 16.866], [8.102, 7.437, 21.366], [6.718, 6.578, 15.687], [9.846, 3.477, 21.745], [9.193, 2.714, 15.271], [6.394, 0.703, 16.353], [1.097, 7.438, 21.368], [2.743, 2.134, 17.887], [9.847, 6.285, 21.795], [9.851, 10.099, 20.268], [9.85, 1.034, 21.796], [1.098, 5.966, 19.979], [8.627, 8.878, 17.586], [8.132, 8.156, 12.756], [8.96, 8.919, 15.61], [4.654, 6.251, 17.748], [2.85, 3.48, 21.746], [1.1, 2.184, 21.373], [10.13, 7.414, 15.649], [6.633, 6.081, 12.429], [4.815, 0.492, 13.55], [5.16, 6.01, 10.746], [9.909, 10.216, 18.16], [1.743, 4.599, 10.077]]}, "structure_after_r2SCAN": {"cell_angstrom": [10.5, 10.5, 27.0], "elements": "O Si Si O O Si Si O O Si O O Si O O O O O Si O O O O O O O O O Si O O Si O O O Si Si O O O Si O O O Si O O Si O O Si Si Si O Si O O O O Si O O Si Si Si O Si Si O O O O Hf Hf O Hf Hf O O O Hf Hf O O O O O O O O O O Hf O O O Hf Hf Hf O O O O O O Hf O Hf O O O O O O O O O Hf Hf Hf O O O Hf O O O Hf O O Hf Hf Hf O O Hf O O Hf O O Hf O Hf Li O Li Li O Li", "tags": "100010111110100100110000101010101110111100001000010111000110101000100110121112112212122212122221121221112221121211222221211111121211212222111122111111", "positions_angstrom": [[10.263, 0.147, 9.824], [2.773, 7.508, 6.086], [5.548, 6.995, 6.89], [3.584, 1.217, 7.831], [2.85, 1.037, 10.272], [3.217, 6.475, 8.596], [9.7, 5.889, 10.53], [3.402, 8.306, 10.203], [4.996, 10.179, 9.548], [4.67, 9.11, 10.731], [7.691, 2.675, 9.084], [2.497, 7.604, 7.685], [5.776, 7.91, 15.282], [8.548, 8.969, 5.928], [0.393, 4.509, 6.664], [4.896, 3.953, 12.967], [6.854, 7.806, 7.402], [10.115, 5.268, 9.027], [4.162, 1.052, 9.312], [5.991, 8.152, 10.981], [9.142, 8.653, 8.498], [6.147, 5.694, 6.128], [2.276, 0.732, 5.698], [8.913, 0.657, 7.465], [3.257, 1.686, 12.873], [10.33, 0.14, 5.32], [1.261, 0.156, 12.084], [8.212, 4.478, 7.371], [10.461, 0.699, 11.303], [4.796, 1.503, 5.548], [9.387, 4.628, 11.551], [2.027, 4.667, 6.618], [2.792, 6.16, 10.159], [2.1, 7.972, 12.36], [5.099, 2.249, 9.841], [0.05, 9.358, 8.918], [6.209, 3.343, 9.389], [6.523, 9.37, 15.054], [6.677, 0.076, 12.614], [10.362, 3.241, 13.612], [6.69, 4.342, 6.829], [7.545, 0.778, 5.204], [4.416, 7.71, 5.933], [2.776, 3.269, 6.208], [7.583, 0.85, 11.538], [5.593, 3.934, 7.971], [2.401, 5.958, 5.65], [9.656, 5.201, 7.48], [9.346, 6.672, 6.869], [10.349, 2.277, 11.1], [8.824, 0.057, 5.933], [2.828, 0.582, 11.832], [1.9, 7.517, 10.814], [0.976, 8.418, 9.798], [1.202, 10.078, 6.026], [2.55, 5.073, 8.106], [4.798, 6.534, 8.25], [0.551, 6.478, 11.118], [6.262, 4.512, 10.457], [6.364, 1.635, 5.961], [7.443, 2.407, 11.77], [6.475, 1.238, 7.544], [10.551, 3.567, 12.055], [3.366, 1.736, 6.315], [7.773, 1.135, 8.527], [0.888, 9.844, 7.616], [7.323, 7.382, 11.648], [8.456, 7.984, 7.194], [6.737, 3.186, 5.716], [8.372, 6.826, 10.491], [7.616, 0.344, 9.963], [1.851, 8.677, 5.432], [4.181, 2.84, 16.44], [4.828, 2.246, 21.255], [8.134, 1.1, 15.059], [2.99, 3.708, 13.315], [1.697, 7.979, 17.648], [3.077, 1.097, 21.679], [4.039, 9.957, 12.019], [7.538, 3.879, 14.383], [3.075, 10.163, 20.152], [6.58, 10.162, 20.15], [4.843, 8.047, 16.616], [4.827, 3.499, 19.674], [1.591, 3.957, 11.776], [6.58, 8.789, 21.62], [10.078, 8.788, 21.632], [8.338, 8.751, 19.669], [6.621, 5.468, 18.109], [3.075, 6.35, 21.681], [7.036, 10.069, 17.794], [4.828, 0.774, 19.864], [10.075, 4.908, 20.156], [8.327, 6.026, 19.861], [6.578, 1.097, 21.678], [2.928, 6.452, 18.055], [2.809, 7.412, 14.073], [4.827, 7.496, 21.252], [7.071, 4.675, 16.256], [1.319, 8.75, 19.669], [8.33, 3.501, 19.672], [10.243, 7.517, 17.565], [8.974, 4.209, 16.529], [2.436, 9.915, 17.76], [1.326, 0.777, 19.863], [3.074, 4.91, 20.159], [4.826, 6.024, 19.866], [1.376, 1.102, 17.669], [4.775, 4.841, 16.399], [6.579, 3.538, 21.626], [0.263, 1.809, 16.232], [8.329, 0.777, 19.86], [4.771, 7.696, 14.041], [1.684, 7.91, 15.644], [1.326, 3.499, 19.676], [3.073, 8.789, 21.62], [6.577, 6.348, 21.679], [8.329, 2.244, 21.254], [6.577, 4.91, 20.156], [6.76, 4.136, 12.529], [4.828, 8.749, 19.669], [4.784, 1.092, 15.537], [9.108, 0.33, 12.19], [8.176, 9.75, 13.924], [2.561, 5.575, 13.898], [2.813, 3.136, 15.147], [6.385, 2.73, 16.793], [8.329, 7.496, 21.252], [6.802, 6.689, 15.637], [10.073, 3.536, 21.63], [9.362, 2.78, 15.245], [6.552, 0.796, 16.292], [1.324, 7.497, 21.253], [2.97, 2.199, 17.81], [10.074, 6.345, 21.681], [10.078, 10.158, 20.154], [10.077, 1.093, 21.681], [1.325, 6.025, 19.865], [8.824, 8.953, 17.493], [8.184, 8.223, 12.702], [9.138, 8.96, 15.505], [4.864, 6.377, 17.652], [3.077, 3.539, 21.631], [1.326, 2.243, 21.258], [10.315, 7.467, 15.582], [6.672, 6.131, 12.386], [4.899, 0.593, 13.534], [5.193, 6.017, 10.828], [10.129, 10.275, 18.046], [1.742, 4.621, 10.002]]}, "run_times": ["melt and quench of 2 cells with the learned potential PET-MAD, 64 runs (150 atoms): 2,123 to 4,184 s each on 4 vCPUs (AMD EPYC, Intel Xeon).", "r²SCAN relaxation, 127 runs (150 atoms): 63 to 584 s each on 16 vCPUs (AMD EPYC, Intel Xeon).", "HSE06 single point, 4 runs (150 atoms): 293 to 664 s each on 16 vCPUs (AMD EPYC)."]}